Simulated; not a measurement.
{"formula": "V2MnFe", "space_group": "Fm-3m", "property": "optical response and colour of a metal", "method": {"name": "r²SCAN", "program": "dft", "known_error": "In our tests on 21 metals, its reflectance near 633 nm missed the measured one by 4 percentage points in the median, but by 19 to 28 in copper, TiN and AuAl₂, and in an earlier test by 38 in VN."}, "notes": ["The spectrum is that of independent particles, without local fields or spin–orbit coupling. The free electrons' damping isn't calculated, but taken as 0.1 eV. The transitions between bands are smeared by 0.1 eV, and their lifetimes, which would smooth peaks and dips, are left out.", "A reflectance is a flat surface's at normal incidence, and the colour is that of its mirror reflection in daylight. They and ε are means over polarisations. The film is free-standing and has that mean ε, and the sunlight is AM1.5G. The sphere is far smaller than the wavelength, and a value for a range is a mean over photon energy. The dip is the lowest clear local minimum from 390 to 750 nm, and its place is only rough.", "These are the figures of the magnetic order that is given, and can change much with that order. The plasma energy and colour can be far off if the moments are false.", "The lowest plasmon is taken as the first energy at which ε₁ rises through zero with an ε₂ under 2, or under 5 if that zero is sharp. The strongest peak of energy loss can lie far higher. Over 8 eV ε₁ often grazes zero, so the plasmon can be many eV wide, and another zero could have counted. Its energy hasn't been tested against measurement.", "The remaining notes are on the crystal's structure and ground state.", "r²SCAN puts the magnetic metals Cr, Fe and Co too low in energy beside many of their compounds, so one that has been made can seem unstable, most of all where that element is among its competing phases.", "r²SCAN can give a metal moments that are too large, or that the real one lacks, and can choose the wrong order.", "r²SCAN's large moments on V made several metals' volumes over 5% too large in our tests."], "structure": {"cell": {"a": 5.961}, "sites": [["V", "8c", 0.25, 0.25, 0.25], ["Mn", "4a", 0, 0, 0], ["Fe", "4b", 0.5, 0.5, 0.5]], "relaxed_in": "r²SCAN", "starting_structure": "a calculated one from the Materials Project"}, "values": {"unscreened_plasma_energy_of_free_electrons_eV": 4.62, "lowest_plasmon_eV": 15.63, "interband_onset_eV": null, "reflectance_percent": {"450 nm": 48, "550 nm": 49, "633 nm": 51, "650 nm": 51}, "permittivity_at_633_nm": {"ε1": 3.7, "ε2": 20}, "dip_in_reflectance": {"wavelength_nm": 420, "reflectance_percent": 48}, "interband_ε2": {"0.5 eV": 40, "0.75 eV": 48, "1 eV": 42, "1.25 eV": 23, "1.5 eV": 18, "2 eV": 19, "3 eV": 18, "5 eV": 11}, "colour_CIELAB": {"L*": 76, "a*": 0, "b*": 1, "C*": 1}, "sunlight_absorbed_by_an_opaque_piece_percent": 43, "daylight_through_a_10_nm_film_percent": 23, "absorption_of_a_small_sphere_in_water_um2_per_um3": {"400 to 700 nm": 12, "700 to 1350 nm": 5.9}, "mean_interband_ε2_from_800_to_2500_nm": 34}, "ground_state": {"method": "r²SCAN", "program": "dft", "energy_above_hull_meV_per_atom": 15, "magnetic_order": "ferrimagnetic"}, "notes_on_the_results": {"notes": ["The mean ε₁ first rises through zero at 0.70 eV, but with an ε₂ of 45 that is too damped to count as a plasmon. The lowest zero that is sharp, or has little loss, is the plasmon at 15.63 eV.", "Up to 8 eV, the mean ε₂ of the transitions between bands has local peaks of 61 at 0.8 eV, 24 at 3.4 eV and 5.1 at 7.3 eV. It is already over 1 at 0.3 eV, the lowest energy that is looked at, so no onset is given. A clear window, in which it stays under 1 just above the plasmon, is looked for only where the plasmon lies under 5 eV.", "The absorption of a small sphere of it in water has no strong, clear peak between 0.5 and 5 eV, but rises to 43 μm² per μm³ by 5 eV. The sphere's plasmon needs ε₁ near −3.5 and a small ε₂."]}, "run_times": {"this_property": ["r²SCAN single point with independent-particle optics (4 atoms, 16×16×16 k-mesh, 68 bands, k·p interpolation between the k-points, spin-polarised): 83 s on 4 vCPUs (AMD EPYC)."]}}